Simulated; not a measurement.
{"formula": "La2SiO5", "space_group": "C2/c", "property": "large polarons", "method": {"name": "r²SCAN, by Fröhlich's model and Feynman's solution of it, from the band masses, the Born charges and the vibrations at Γ", "program": "dft", "known_error": "In our tests on six simple semiconductors and halides, the electrons' coupling lay within 20% of the value that follows from measurements in five (listed by Devreese, arXiv:cond-mat/0004497) and was half of it in CuCl (whose measured phonon we took from memory), and holes, edges of d or f bands and compounds of Pb, Bi or Po weren't tested."}, "notes": ["Masses are in electron masses, at the polar phonons' energy from each band edge, and α is the Fröhlich coupling. The model leaves out short-range forces, which can trap a carrier whatever its α.", "The remaining notes are on the crystal's structure and ground state.", "The gap in r²SCAN is typically 20 to 30% too narrow, by our tests."], "caution": "The crystal's structure or ground state is in some doubt; see the notes after the results.", "structure": {"cell": {"a": 11.433, "b": 11.853, "c": 11.655, "beta": 98.8}, "sites": [["La", "8f", 0.0253, 0.1383, 0.4294], ["La", "8f", 0.1411, 0.3571, 0.9302], ["La", "8f", 0.1915, 0.3327, 0.2575], ["Si", "4e", 0, 0.8725, 0.25], ["Si", "8f", 0.1683, 0.4023, 0.5595], ["O", "4e", 0, 0.248, 0.25], ["O", "8f", 0.0217, 0.0514, 0.637], ["O", "8f", 0.0595, 0.3123, 0.5389], ["O", "8f", 0.1155, 0.2077, 0.7898], ["O", "8f", 0.1293, 0.4818, 0.1197], ["O", "8f", 0.1659, 0.22, 0.0767], ["O", "8f", 0.2047, 0.4439, 0.4344], ["O", "8f", 0.2159, 0.1567, 0.3661]], "relaxed_in": "r²SCAN", "starting_structure": "a calculated one from the Materials Project"}, "values": {"electron_frohlich_coupling": 3.26, "electron_polaron_binding_meV": 194, "electron_polaron_mass_m_e": 1.8, "hole_frohlich_coupling": 6.18, "hole_polaron_binding_meV": null, "hole_polaron_mass_m_e": null, "mean_longitudinal_polar_phonon_meV": 57}, "ground_state": {"method": "r²SCAN", "program": "dft", "energy_above_hull_meV_per_atom": 76, "magnetic_order": "none"}, "notes_on_the_results": {"notes": ["ε∞ is 3.36 and ε₀ is 13.3, and 1/ε∞ − 1/ε₀, as a mean over directions, is 0.222. The longitudinal polar modes that screen most lie between 26 and 121 meV. One mean stands for them only roughly.", "Electrons, at Γ: the conductivity mass is 0.87, and α uses ⟨√m⟩² = 0.83. Summed over the polar modes, α is 3.26, and with a mean phonon of 57 meV the length √(ħ/2mω) is 9.0 Å. The polaron is bound by 194 meV, and its mass is 1.8.", "Holes, at Γ: the conductivity mass is 2.7, and α uses ⟨√m⟩² = 3.0. Summed over the polar modes, α is 6.18, and with a mean phonon of 57 meV the length √(ħ/2mω) is 4.7 Å. The polaron is bound by 395 meV, and its mass is 32. With the band's anisotropy, the coupling adds to the polaron's mass, to first order, as α = 8.07 would in a round band. By direction and band, the masses run from about 1.0 to 7.8 or more, so one mass stands for them only roughly. The polaron's binding and mass count as no value, since so strongly coupled a carrier may well trap itself and hop, which a large polaron's model doesn't describe.", "Each band within 0.12 eV of an edge is calculated out to 0.4 Å⁻¹ from it, and interpolated smoothly between the calculated directions. The conductivity mass is from the carriers' mean squared speed in those bands, by Boltzmann's weights. Their kT is set to two fifths of the phonons' energy, so that a parabolic band's current would be carried at that energy.", "For the coupling and the range of masses, a band is taken as a parabola in each direction, which understates α and the polaron's mass where it flattens further out. Where it doesn't reach the phonons' energy, the parabola is fitted where it comes nearest to that, and is rough. In the coupling, a split-off band counts by its Boltzmann factor at 300 K, or is left out if it's over 0.04 eV away and flat in some direction. A polaron's mass is the conductivity mass times the factor that Feynman's whole solution gives for the ellipsoid that best fits its band.", "The remaining notes are on the crystal's structure and ground state.", "The crystal lies 76 meV per atom above another structure of this formula, one from the Materials Project in space group P2_1/c."]}, "run_times": {"this_property": ["r²SCAN DFPT Γ-point phonons, permittivity and Born charges with their ground state (48 atoms, 16 k-points, further k-points of its own for the field's response): 2.8 min on 16 vCPUs (AMD EPYC).", "r²SCAN single point with band energies (48 atoms, 16 k-points, bands at 105 k-points): 76 s on 16 vCPUs (AMD EPYC).", "Together these used 64 vCPU-minutes."]}}